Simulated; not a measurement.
{"formula": "BiInO2", "space_group": "P6_3/mmc", "property": "Seebeck coefficient against doping and temperature", "of": {"carriers": "holes"}, "method": {"name": "Boltzmann equation at a constant relaxation time, on r²SCAN's bands with spin–orbit coupling", "program": "The DFT code and BoltzTraP2 26.3.1", "known_error": "In our tests on six undoped semimetals at 300 K, it had the wrong sign in four, and missed the measured coefficients by 9 to 177 μV/K. In later tests with the DFT code on ScAs and WSi₂, whose bands overlap by over 1 eV, it had the right signs, and missed their small coefficients by up to 7 μV/K. Our only test on a doped crystal whose bands overlap by over 0.1 eV in r²SCAN was Cu₃SbSe₄, which is really a semiconductor, and there it missed measured coefficients by up to 340 μV/K."}, "notes": ["Each mass is that of one parabolic band with as many holes and the same conductivity or Seebeck coefficient. Those are of the holes alone, and count the undoped crystal's own among them. The Seebeck mass is null where no such band was found.", "The values without an axis are for grains of all orientations side by side.", "While one sign of carrier conducts, the coefficient depends on how the relaxation time changes with energy, and not on its length. The second set of values has scattering in proportion to the density of states, which in doped crystals missed measurements by more, nearly always falling short, and sometimes had the wrong sign. Among undoped semimetals it had the measured sign in CoSi, NbP, NbAs, TaAs and ScAs, but on r²SCAN's bands not in Fe₂VAl.", "Doping only moves the Fermi level in the static crystal's bands, which is crude at 10²¹ per cm³. Phonon drag and polarons are left out, and whether the crystal can be so doped or so heated isn't calculated."], "caution": "Some of these results are doubtful; see the notes after them.", "structure": {"cell": {"a": 3.347, "c": 13.818}, "sites": [["Bi", "2c", "1/3", "2/3", 0.25], ["In", "2a", 0, 0, 0], ["O", "4f", "1/3", "2/3", 0.0779]], "relaxed_in": "r²SCAN", "starting_structure": "a calculated one from the Alexandria database"}, "values": {"net_doping_per_cm3": [1e+18, 1e+19, 1e+20, 1e+21], "seebeck_coefficient_microvolt_per_K": {"300 K": [0, 0, 0, -1], "600 K": [1, 1, 1, -1], "900 K": [1, 1, 1, -1]}, "seebeck_coefficient_with_scattering_by_density_of_states_microvolt_per_K": {"300 K": [7, 7, 6, 3], "600 K": [13, 13, 12, 7], "900 K": [14, 14, 14, 11]}, "seebeck_coefficient_by_axis_microvolt_per_K": {"a": {"300 K": [1, 1, 1, 0], "600 K": [2, 2, 2, 0], "900 K": [3, 3, 3, 1]}, "c": {"300 K": [-7, -7, -7, -11], "600 K": [-16, -16, -16, -19], "900 K": [-24, -24, -24, -27]}}, "conductivity_over_relaxation_time_1e18_per_ohm_m_s": {"300 K": [650, 650, 650, 640], "600 K": [640, 640, 640, 640], "900 K": [640, 640, 640, 640]}, "conductivity_over_relaxation_time_by_axis_1e18_per_ohm_m_s": {"a": {"300 K": [900, 900, 900, 900], "600 K": [900, 900, 900, 900], "900 K": [890, 890, 890, 900]}, "c": {"300 K": [140, 140, 140, 130], "600 K": [140, 140, 140, 130], "900 K": [140, 140, 140, 120]}}, "undoped_seebeck_coefficient_microvolt_per_K": {"300 K": 0, "600 K": 1, "900 K": 1}, "undoped_seebeck_coefficient_with_scattering_by_density_of_states_microvolt_per_K": {"300 K": 7, "600 K": 13, "900 K": 14}, "undoped_seebeck_coefficient_by_axis_microvolt_per_K": {"a": {"300 K": 1, "600 K": 2, "900 K": 3}, "c": {"300 K": -7, "600 K": -16, "900 K": -24}}, "undoped_conductivity_over_relaxation_time_1e18_per_ohm_m_s": {"300 K": 650, "600 K": 640, "900 K": 640}, "undoped_conductivity_over_relaxation_time_by_axis_1e18_per_ohm_m_s": {"a": {"300 K": 900, "600 K": 900, "900 K": 890}, "c": {"300 K": 140, "600 K": 140, "900 K": 140}}, "undoped_carriers_of_each_sign_per_cm3": {"300 K": 5e+21, "600 K": 5e+21, "900 K": 5e+21}, "fermi_level_below_the_valence_band_top_eV": {"300 K": [1.27, 1.27, 1.28, 1.39], "600 K": [1.27, 1.28, 1.29, 1.39], "900 K": [1.28, 1.28, 1.29, 1.39]}, "conductivity_mass_in_electron_masses": {"300 K": [0.45, 0.45, 0.45, 0.48], "600 K": [0.45, 0.45, 0.46, 0.48], "900 K": [0.46, 0.46, 0.46, 0.49]}, "seebeck_mass_in_electron_masses": {"300 K": [null, null, null, null], "600 K": [0.44, 0.44, 0.42, 0.26], "900 K": [0.45, 0.45, 0.43, 0.3]}, "highest_power_factor_over_relaxation_time_1e10_W_per_m_K2_s": {"300 K": 0.013, "600 K": 0.055, "900 K": 0.13}, "doping_at_that_power_factor_per_cm3": {"300 K": 1e+17, "600 K": 1e+17, "900 K": 1e+17}, "seebeck_coefficient_at_that_power_factor_microvolt_per_K": {"300 K": 0, "600 K": 1, "900 K": 1}, "overlap_of_these_bands_eV": 3.27}, "ground_state": {"method": "r²SCAN", "program": "dft", "energy_above_hull_meV_per_atom": 67, "magnetic_order": "none"}, "notes_on_the_results": {"notes": ["The undoped crystal's own electrons and holes change the coefficient by 10 μV/K or more up to 10²¹ per cm³ at 300 K, up to 10²¹ at 600 K and up to 10²¹ at 900 K, and the second set's often at heavier doping and lower temperature too. Those values, of which some even have their sign reversed, hang on the overlap, and on giving electrons and holes the same relaxation time. r²SCAN can close a real gap.", "The bands have an overlap of 3.27 eV, against an overlap of 4.12 eV without spin–orbit coupling. A narrow gap or an overlap can change much with the method, and these results with it.", "Within 0.3 eV of their top, the valence bands have maxima at a point near k = (0.08, 0.08, 0) (one valley). Here k is in the reciprocal axes of the conventional cell. Valleys with a barrier of under 15 meV between them count as one.", "BoltzTraP2 interpolated the bands from 686 k-points that symmetry leaves distinct, and misses further points in and around the overlap by about 4 meV.", "If the real crystal has a gap, even HSE06 may leave it too narrow or closed, since the structure was relaxed without one, which can move the bonds that set it.", "The undoped values hang on the overlap, and the coefficient above all on the assumption that electrons and holes have the same relaxation time.", "The highest power factor is sought among the dopings of 10¹⁷ to 10²¹ per cm³ that give the coefficient the carriers' own sign, and leave the Fermi level within 0.5 eV of the overlap. At 300, 600 and 900 K it is still rising at one of those limits. At 300, 600 and 900 K its coefficient is under 100 μV/K in size, so the carriers' own conduction of heat would leave a poor thermoelectric.", "The remaining notes are on the crystal's structure and ground state.", "Spin–orbit coupling takes the ground state's density of states at the Fermi level from 0.13 to 0.16 per eV per atom."]}, "run_times": {"this_property": ["r²SCAN+SOC single point with band energies, 4 runs (8 atoms, 432 k-points): from 9 s (bands at 32 k-points) to 27 s (bands at 243 k-points) on 16 vCPUs (AMD EPYC), summing to 78 s.", "BoltzTraP2, band interpolation and Boltzmann transport (8 atoms, 10 bands, 686 irreducible k-points): 52 s on 4 vCPUs (AMD EPYC).", "BoltzTraP2, band interpolation and search for valleys (8 atoms, 10 bands, 686 irreducible k-points): 40 s on 4 vCPUs (AMD EPYC).", "Together these used 27 vCPU-minutes."]}}